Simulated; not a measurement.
{"formula": "TlCdCl2F", "space_group": "P2_1/m", "property": "band gap", "method": {"name": "HSE06, without phonons or spin–orbit coupling, but for the values that name the coupling", "program": "dft"}, "notes": ["HSE06's band edges were sought on its k-mesh, at points where the ground state's bands lie at or near their edges, and where its own levels pointed to a narrower gap. So a place that symmetry doesn't fix is usually taken from those bands, and is only rough.", "The change that spin–orbit coupling makes to the gap is from HSE06 made self-consistent with it.", "In our tests on five halides of Tl or Pb, HSE06's gap with the coupling was 0.4 to 1.0 eV narrower than the measured one.", "Coordinates of k are in the reciprocal axes of the conventional cell."], "values": {"band_gap_eV": 4.62, "gap_type": "indirect", "valence_top_at": "near k = (0, 0.4, 0)", "conduction_bottom_at": "near k = (0.41, 0, 0.16)", "least_direct_gap_eV": 4.77, "least_direct_gap_at": "zone-boundary point k = (0, 0, 0.5)", "band_gap_with_spin_orbit_eV": 4.56, "least_direct_gap_with_spin_orbit_eV": 4.72}, "structure": {"cell": {"a": 7.788, "b": 3.897, "c": 8.353, "beta": 107.53}, "sites": [["Tl", "2e", 0.1281, 0.25, 0.3394], ["Cd", "2e", 0.3598, 0.25, 0.8078], ["Cl", "2e", 0.5845, 0.25, 0.3728], ["Cl", "2e", 0.7055, 0.25, -0.0047], ["F", "2e", 0.0815, 0.25, 0.6435]], "relaxed_in": "r²SCAN+rVV10", "starting_structure": "a calculated one from the Alexandria database"}, "ground_state": {"method": "r²SCAN+rVV10", "program": "dft", "energy_above_hull_meV_per_atom": 42, "band_gap_eV": 3.97, "band_gap_with_spin_orbit_eV": 3.91, "magnetic_order": "none"}, "notes_on_the_results": {"on_the_method": {"known_error": "In our tests on ten ionic halides to which it gave 4 to 6 eV, HSE06 was 1.1 to 2.6 eV narrower than the measured band gap."}}, "run_times": {"this_property": ["HSE06 single point with band energies, 2 runs (10 atoms): 9 s (18 k-points, bands at 3 k-points) and 14 s (30 k-points, bands at 10 k-points) on 16 vCPUs (AMD EPYC).", "HSE06+SOC single point with band energies (10 atoms, 18 k-points, bands at 3 k-points): 63 s on 16 vCPUs (Intel Xeon).", "Together these used 23 vCPU-minutes."]}}